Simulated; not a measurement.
{"formula": "Ca2AlO3Cl", "space_group": "P4/nmm", "property": "orbital make-up of the electronic states", "method": {"name": "r²SCAN+rVV10, with Löwdin's projections of the states", "program": "our DFT code", "known_error": "In our tests on 61 crystals, our DFT code and VASP agreed within 0.05 eV on a centre and 1 point on a share nine times in ten, but another choice of orbitals often changes a share by 10 to 60% of itself, and typically moves a centre by 0.1 eV, or by 0.3 for an early metal's d and 0.7 for a metal's p."}, "notes": ["Our DFT code projects the states on free atoms' orbitals, made orthogonal by Löwdin's method, and our own script averages over energy, so counts and shares are approximate.", "A shell's centre is the mean energy of the middle 80% of its filled states, over all its element's atoms, and its marks are the means around their 10% and 90% points. Its count includes its share of the bonds, so a formally empty shell has one too.", "What a shell has below the lowest energy that is counted, as in the 2s bands of N, O and F, is left out, so its count can be short.", "Energies are from the valence-band top, and states are counted down to −12 eV. A shell may have gaps between its marks, so its centre is a mean and needn't be a level. Weight in a distant band can pull a mark far out, and the centre too.", "The shares of the highest filled and the lowest empty state are means over any states that are degenerate with them. Those within 0.3 eV can differ, since a flatter band nearby can outweigh that state.", "The rest of the states lies in shells that aren't named, such as most elements' outer s, or in no orbital, as between the atoms. Most metals' empty p shells aren't projected on, so their neighbours' counts and shares take in part of that weight.", "The empty d shell of Ca is projected on for the shares, and not for the counts.", "The d shell of Ca is wide enough to take in part of the neighbours' states, so its weight in the filled states can be too high.", "The remaining notes are on the crystal's structure and ground state.", "The gap in r²SCAN+rVV10 is typically 20 to 30% too narrow, by our tests."], "structure": {"origin_choice": 2, "cell": {"a": 3.665, "c": 14.015}, "sites": [["Ca", "2c", 0.25, 0.25, 0.089], ["Ca", "2c", 0.25, 0.25, 0.3303], ["Al", "2c", 0.25, 0.25, 0.8001], ["O", "2c", 0.25, 0.25, 0.9281], ["O", "4f", 0.75, 0.25, 0.2233], ["Cl", "2c", 0.25, 0.25, 0.5846]], "relaxed_in": "r²SCAN+rVV10", "starting_structure": "a calculated one, made by putting other elements into a structure from the Materials Project or the Crystallography Open Database and relaxing it with the learned potential PET-OMat"}, "values": {"filled_shells": {"Al 3p": {"electrons_per_atom": 0.7, "centre_eV": -4.16, "lower_mark_eV": -5.6, "upper_mark_eV": -2.7}, "O 2p": {"electrons_per_atom": 5.3, "centre_eV": -2.55, "lower_mark_eV": -4.9, "upper_mark_eV": -1.1}, "Cl 3p": {"electrons_per_atom": 5.7, "centre_eV": -3.02, "lower_mark_eV": -4.3, "upper_mark_eV": -2.0}}, "shares_within_0.3_eV_of_the_valence_band_top_percent": {"O 2p": 95, "Ca 3d": 4, "the rest": 1}, "shares_within_0.3_eV_of_the_conduction_band_bottom_percent": {"Ca 3d": 93, "O 2p": 1, "the rest": 6}, "shares_of_the_highest_filled_state_percent": {"O 2p": 96, "Ca 3d": 4}, "shares_of_the_lowest_empty_state_percent": {"Ca 3d": 93, "the rest": 7}}, "ground_state": {"method": "r²SCAN+rVV10", "program": "our DFT code", "energy_above_hull_meV_per_atom": 0, "magnetic_order": "none"}, "run_times": {"this_property": ["Our DFT code, r²SCAN+rVV10 single point with density of states, 2 runs (14 atoms, 147 k-points, 900-point k-mesh for the density of states): 15 to 16 s each on 16 vCPUs (Intel Xeon).", "Of these, the runs added for the analysis of the shells (methods run: r²SCAN+rVV10) used 4.3 vCPU-minutes.", "Of these, the runs added for the analysis of the band edges (methods run: r²SCAN+rVV10) used 4.0 vCPU-minutes.", "A calculation may also rest on runs that weren't added for it."]}}